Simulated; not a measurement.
{"formula": "Sr2PtZn3Sn4", "space_group": "P-4m2", "property": "Mössbauer parameters", "of": {"nucleus": "119Sn"}, "method": {"name": "r²SCAN", "program": "dft", "known_error": "In our tests its isomer shifts missed 27 measured ones by 0.12 mm/s on average, and its splittings were typically a quarter off, and too large for tin(II)."}, "notes": ["The parameters are for atoms at rest. Velocities are for the γ ray of 23.87 keV. The splitting has the sign of eQVzz, for the excited level's tabulated quadrupole moment Q of −132 mb (Stone, IAEA, INDC(NDS)-0833, 2021). A site's number counts its element's sites in the structure's order.", "The isomer shift is against CaSnO₃ or SnO₂, from the density at the nucleus by a straight line that is fitted to the measured shifts of 27 sites. How well it ranks similar crystals hasn't been tested.", "Spin–orbit coupling is left out, which can move the gradients at and beside Pt and Sn. In our tests it moved some heavy elements' by next to nothing, and Bi's in Bi₂Se₃ by over half."], "structure": {"cell": {"a": 4.659, "c": 11.07}, "sites": [["Sr", "2g", 0, 0.5, 0.2371], ["Pt", "1a", 0, 0, 0], ["Zn", "1b", 0.5, 0.5, 0], ["Zn", "2g", 0, 0.5, 0.6382], ["Sn", "1c", 0.5, 0.5, 0.5], ["Sn", "1d", 0, 0, 0.5], ["Sn", "2g", 0, 0.5, 0.876]], "relaxed_in": "r²SCAN", "starting_structure": "a calculated one from the Alexandria database"}, "values": {"sites": {"Sn1": {"isomer_shift_mm_per_s": 2.3, "quadrupole_splitting_mm_per_s": 1.39, "Vzz_1e21_V_per_m2": -16.8, "asymmetry": 0, "Vzz_axis": "along c"}, "Sn2": {"isomer_shift_mm_per_s": 2.31, "quadrupole_splitting_mm_per_s": 1.24, "Vzz_1e21_V_per_m2": -14.9, "asymmetry": 0, "Vzz_axis": "along c"}, "Sn3": {"isomer_shift_mm_per_s": 1.73, "quadrupole_splitting_mm_per_s": 0.17, "Vzz_1e21_V_per_m2": -2.06, "asymmetry": 0.05, "Vzz_axis": "at right angles to c"}}, "mean_isomer_shift_mm_per_s": 2.02}, "ground_state": {"method": "r²SCAN", "program": "dft", "energy_above_hull_meV_per_atom": 59, "magnetic_order": "none"}, "notes_on_the_results": {"notes": ["At Sn3, a coarser mesh of k-points changes the quadrupole splitting by 0.01 mm/s.", "By Löwdin's projections, Sn1's valence shell holds 1.60 s and 3.11 p electrons, of which the p orbital along the axis of Vzz holds 1.24 electrons, and the two across it 0.94 each on average; Sn2's valence shell holds 1.61 s and 3.10 p electrons, of which the p orbital along the axis of Vzz holds 1.22 electrons, and the two across it 0.94 each on average; Sn3's valence shell holds 1.45 s and 3.32 p electrons, of which the p orbital along the axis of Vzz holds 1.05 electrons, and the two across it 1.13 each on average. These counts move charge from anions to cations, so they compare only between sites with like neighbours, and to about 0.03 electron. In our tests such counts followed large changes of a gradient, but not always those of about 10%. In a few test crystals an s electron was worth about +3.6 mm/s of shift, and a p electron −0.4."]}, "run_times": {"this_property": ["r²SCAN single point with electric field gradients (10 atoms, 1,620 k-points): 27 s on 16 vCPUs (AMD EPYC).", "r²SCAN single point with electric field gradients (10 atoms, 768 k-points): 53 s on 4 vCPUs (AMD EPYC).", "r²SCAN single point (10 atoms, 384 k-points): 45 s on 4 vCPUs (AMD EPYC).", "Together these used 14 vCPU-minutes."]}}